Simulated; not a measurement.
{"formula": "Cs3AcU2Te6", "space_group": "C2/m", "property": "effective masses", "method": {"name": "r²SCAN+rVV10 without spin–orbit coupling or phonons, as the bare bands' conductivity masses, averaged over each edge's carriers at 300 K", "program": "The DFT code and BoltzTraP2 26.3.1"}, "notes": ["A carrier's mass is the harmonic mean over directions.", "The distance to the next band is the least at one k-point, among the states within 0.1 eV of the edge.", "A density-of-states mass is that of one band with both spins which would hold as many carriers.", "The moments are held in their order, which a real crystal may have lost at 300 K. Another order, even of nearly the same energy, can halve or double a heavy mass.", "Values are capped at 50 mₑ. A heavier mass is only rough, and the interpolation's noise can make it far too light.", "In reality an actinide's 5f bands are much changed by spin–orbit coupling and by correlation, which are left out, so the figures for any edge that is made of them are only a rough guide.", "Coordinates of k are in the reciprocal axes of the conventional cell.", "The remaining notes are on the crystal's structure and ground state.", "A partly filled 5f shell has several states in r²SCAN, and a calculation can end in one that is up to 0.1 eV per atom above the lowest, with another gap and another ranking of the magnetic orders.", "The ground state's moments on uranium are the spins alone, without the orbital moments that spin–orbit coupling brings. The real moments on uranium, and their order, may be quite different, or they may vanish.", "The ground state's two gaps alone don't show whether spin–orbit coupling has inverted the bands.", "With spin–orbit coupling a gap in r²SCAN+rVV10 is usually too narrow, unless the bands are inverted, so it needn't be nearer the real one than the gap without.", "r²SCAN+rVV10 can choose the wrong magnetic order, or give one to a crystal that really has none."], "caution": "Some of these results are doubtful; see the notes after them.", "values": {"electron_mass_mₑ": 0.43, "electron_masses_by_direction_mₑ": {"along b": 0.37, "along a": 0.38, "normal to the ab plane": 0.61}, "electron_density_of_states_mass_mₑ": 0.69, "effective_density_of_conduction_states_at_300_K_per_cm3": 1.4e+19, "conduction_bottom_at": "zone-boundary point k = (0, 1, 0)", "distance_to_the_next_conduction_band_of_its_spin_eV": 0.24, "distance_to_the_conduction_bottom_of_the_other_spin_eV": 0.25, "hole_mass_mₑ": 9.4, "hole_masses_by_direction_mₑ": {"along a": 6.2, "along b": 6.6, "normal to the ab plane": "over 50"}, "hole_density_of_states_mass_mₑ": 9.7, "effective_density_of_valence_states_at_300_K_per_cm3": 7.6e+20, "valence_top_at": "near k = (0.66, 0.04, −0.52)", "distance_to_the_next_valence_band_of_its_spin_eV": 0.0, "distance_to_the_valence_top_of_the_other_spin_eV": 1.52}, "structure": {"cell": {"a": 8.179, "b": 14.16, "c": 9.287, "beta": 107.08}, "sites": [["Cs", "2a", 0, 0, 0], ["Cs", "4g", 0, 0.337, 0], ["Ac", "2d", 0, 0.5, 0.5], ["U", "4h", 0, 0.1671, 0.5], ["Te", "4i", 0.2212, 0, 0.6981], ["Te", "8j", 0.2391, 0.3277, 0.6999]], "relaxed_in": "r²SCAN+rVV10", "starting_structure": "a calculated one from the Alexandria database"}, "ground_state": {"method": "r²SCAN+rVV10", "program": "dft", "energy_above_hull_meV_per_atom": null, "magnetic_order": "ferromagnetic", "kind_of_order_is_decided_in_this_method": false}, "notes_on_the_results": {"notes": ["Spin–orbit coupling, which is left out, takes much of r²SCAN+rVV10's gap, so the real masses may be far from these, and even several times lighter.", "Holes, whose edge lies at a point near k = (0.66, 0.04, −0.52): 6.23 mₑ along a, 6.58 along b and over 140 normal to the ab plane, with a harmonic mean of 9.39. Their density-of-states mass, that of one band with both spins which would hold as many carriers as all their valleys do, is 9.70 mₑ. At the edge's own wavevector, the next band of its spin lies 0.01 eV lower. Among the states within 0.1 eV of the edge, that vertical distance falls to zero. The other spin's edge lies about 1.52 eV lower.", "HSE06 puts the conduction bottom at zone-boundary point k = (0.5, 0.5, −0.5), so the electrons' masses may differ from these.", "HSE06 puts the valence top at zone-boundary point k = (0.5, 0.5, −0.5), so the holes' masses may differ from these.", "The gap of these bands, 0.40 eV, is well under HSE06's, 1.35, so their edges may be other states than the real ones, or have other shapes.", "The remaining notes are on the crystal's structure and ground state.", "The magnetic order is undecided, since the lowest states are too close to rank with confidence.", "The gap depends on the order: in r²SCAN+rVV10 and on the same k-points, another state, with opposed spins and no net moment, has a gap that is 0.08 eV wider.", "In r²SCAN+rVV10, a gap as narrow as this crystal's is often half the real one, or less.", "A run with spin–orbit coupling can settle in several states, so it was started both afresh and from the saved density of a run without the coupling. The start from the density gives the values with the coupling, since it ended 18 meV per uranium atom below the fresh start, which had a gap of 0.18 eV. These starts can't rule out a still lower state. Each run that read the density was on the DFT code, and its time includes a repeat of the run that saved it."], "on_the_method": {"known_error": "We have no test on magnets or on bands as narrow as its holes', whose masses depend strongly on the functional, and whose real carriers often hop as small polarons."}}, "run_times": {"this_property": ["r²SCAN+rVV10 single point with band energies, 7 runs (12 atoms, 100 k-points, spin-polarised): from 7.2 min (bands at 208 k-points) to 16 min (bands at 320 k-points) on 16 vCPUs (Intel Xeon), summing to 78 min.", "BoltzTraP2, band interpolation and Boltzmann transport (12 atoms, 11 bands, 735 irreducible k-points): 26 s on 4 vCPUs (AMD EPYC).", "Together these used 21 vCPU-hours."]}}